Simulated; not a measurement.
{"formula": "Ba4MnGa2S6F4", "space_group": "Cmce", "property": "surface energy and band edges", "of": {"face": "(3 1 0)", "terminations": ["Ga, with S at 0.30 Å beneath it as cut", "Ba4S2F4, with Ga at 0.47 Å beneath it as cut"]}, "method": {"name": "r²SCAN on a slab", "program": "dft"}, "notes": ["The cut breaks 9.5 Ba–S (3.24 to 3.74 Å), 4.7 Ba–F (2.64 to 2.70 Å), 2.4 Ga–S (2.24 to 2.31 Å) and 1.8 Mn–S (2.61 to 2.68 Å) bonds per nm², for the two new faces together.", "The slab's two sides differ, so its energy and stress are their means, and any pair of numbers is in the order of the terminations.", "The slab is bare and stoichiometric. A learned potential (PET-OMat) chose its cut.", "The remaining notes are on the crystal's structure and ground state.", "r²SCAN can choose the wrong magnetic order, or give one to a crystal that really has none."], "caution": "Some of these results are doubtful; see the notes after them.", "structure": {"cell": {"a": 18.794, "b": 6.157, "c": 12.826}, "sites": [["Ba", "16g", 0.1724, 0.2341, 0.3744], ["Mn", "4a", 0, 0, 0], ["Ga", "8f", 0, 0.1438, 0.6737], ["S", "8f", 0, 0.2305, 0.3431], ["S", "16g", 0.1, 0.2235, 0.1029], ["F", "8d", 0.2475, 0, 0], ["F", "8e", 0.25, 0.4827, 0.25]], "relaxed_in": "r²SCAN", "starting_structure": "a measured one from the Crystallography Open Database", "slab": {"atoms": 204, "thickness_A": 26.3, "surface_cell": {"a": 12.83, "b": 13.18, "gamma": 90.0}}}, "values": {"mean_surface_energy_J_per_m2": null, "ionisation_energy_eV": null, "electron_affinity_eV": null}, "ground_state": {"method": "r²SCAN", "program": "dft", "energy_above_hull_meV_per_atom": 0, "magnetic_order": "antiferromagnetic"}, "notes_on_the_results": {"notes": ["As cut, the slab has an electric field inside, from a polar cut or from charge that passes between its sides, and it wasn't relaxed. Another termination of this face needn't have one. Such a field tilts a slab's levels, and makes its energy depend on its thickness. So its figures are unreliable, and none is given as a value.", "The remaining notes are on the crystal's structure and ground state.", "Without a U, the gap in r²SCAN of a compound with moments on an open d shell can be several times too narrow."], "on_the_method": {"known_error": "None applies, since it gives no value."}}, "run_times": {"this_property": ["The learned potential PET-OMat, first guess at the structure, which DFT may not use (68 atoms): 10 s on 4 vCPUs (AMD EPYC).", "The learned potential PET-OMat, screening and relaxations of candidate slabs, 5 runs: from 12 s (at most 96 atoms) to 5.4 min (at most 200 atoms, 7 faces) on 16 vCPUs (AMD EPYC), summing to 12 min.", "r²SCAN single point, 15 runs (spin-polarised): from 28 s (68 atoms, 2 k-points, cell with vacuum) to 15 min (204 atoms, 4 k-points, cell with vacuum) on 16 vCPUs (AMD EPYC), summing to 77 min.", "r²SCAN single point, 5 runs (spin-polarised): from 5.0 min (68 atoms, 180 k-points) to 50 min (204 atoms, 25 k-points, cell with vacuum) on 32 vCPUs, summing to 2.5 h.", "r²SCAN relaxation in a fixed cell, 5 runs (spin-polarised, cell with vacuum): from 96 s (68 atoms, 4 k-points, 6 steps) to 8.5 min (136 atoms, 4 k-points, 8 steps) on 16 vCPUs (AMD EPYC), summing to 22 min.", "r²SCAN relaxation in a fixed cell (204 atoms, 4 k-points, spin-polarised, cell with vacuum, 8 steps): 9.4 min on 32 vCPUs (AMD EPYC).", "r²SCAN single point with band energies, 4 runs (spin-polarised): from 28 s (68 atoms, 6 k-points, bands at 1 k-point) to 31 min (204 atoms, 4 k-points, bands at 14 k-points, cell with vacuum) on 16 vCPUs (AMD EPYC), summing to 72 min.", "HSE06 single point with band energies (68 atoms, 4 k-points, bands at 2 k-points, spin-polarised): 2.4 min on 32 vCPUs (AMD EPYC).", "HSE06 single point, 2 runs (spin-polarised, cell with vacuum): 2.8 min (68 atoms, 2 k-points) and 5.3 min (136 atoms, 1 k-point) on 16 vCPUs (AMD EPYC).", "Together these used 138 vCPU-hours.", "These runs were for 6 cuts of its faces together."]}}